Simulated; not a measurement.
{"formula": "LaBi3", "space_group": "I4/mmm", "property": "electric field gradients and quadrupole couplings", "method": {"name": "r²SCAN+rVV10", "program": "dft", "known_error": "In our tests on 74 crystals, 83 quadrupole couplings of various elements lay typically 10% from the measured ones, and within 25% four times in five, though small ones can be far off."}, "notes": ["The gradients are for atoms at rest. Vzz is the tensor's principal value of largest size. A coupling is the size of eQVzz/h, for the isotope's tabulated quadrupole moment Q (Stone, IAEA, INDC(NDS)-0833, 2021, and for Bi arXiv:2503.19488). A site's number counts its element's sites in the structure's order. The gradients are calculated with harder PAW data than usual, which can change the gradients at elements other than Bi by about a tenth.", "Spin–orbit coupling is left out, which can move the gradients at and beside Bi. In our tests it moved some heavy elements' by next to nothing, and Bi's in Bi₂Se₃ by over half."], "caution": "Some of these results are doubtful; see the notes after them.", "structure": {"cell": {"a": 4.712, "c": 11.209}, "sites": [["La", "2a", 0, 0, 0], ["Bi", "2b", 0, 0, 0.5], ["Bi", "4d", 0, 0.5, 0.25]], "relaxed_in": "r²SCAN+rVV10", "starting_structure": "a calculated one from the Alexandria database"}, "values": {"sites": {"La": {"Vzz_1e21_V_per_m2": 4.3, "asymmetry": 0.0, "isotope": "139La", "quadrupole_coupling_size_MHz": 21.4, "highest_NQR_line_MHz": 4.59}, "Bi1": {"Vzz_1e21_V_per_m2": 104, "asymmetry": 0.0, "Vzz_axis": "along c", "isotope": "209Bi", "quadrupole_coupling_size_MHz": 1058, "highest_NQR_line_MHz": 176}, "Bi2": {"Vzz_1e21_V_per_m2": -26.9, "asymmetry": 0.0, "Vzz_axis": "along c", "isotope": "209Bi", "quadrupole_coupling_size_MHz": 274, "highest_NQR_line_MHz": 45.7}}}, "ground_state": {"method": "r²SCAN+rVV10", "program": "dft", "energy_above_hull_meV_per_atom": 56, "magnetic_order": "none"}, "notes_on_the_results": {"notes": ["By Löwdin's projections, Bi1's p orbital along the axis of Vzz holds 0.87 electrons, and the two across it 1.23 each on average; Bi2's p orbital along the axis of Vzz holds 1.14 electrons, and the two across it 1.02 each on average. These counts move charge from anions to cations, so they compare only between sites with like neighbours, and to about 0.03 electron. In our tests such counts followed large changes of a gradient, but not always those of about 10%.", "At La, a coarser mesh of k-points may change the gradient by up to a quarter, or by 0.04 × 10²¹ V/m² where it is small.", "The remaining notes are on the crystal's structure and ground state.", "Another structure of this formula, one from the Materials Project in space group Pm-3m, lies 28 meV per atom below the crystal."]}, "run_times": {"this_property": ["r²SCAN+rVV10 single point with electric field gradients, 2 runs (4 atoms, 800 eV cutoff): 65 s (3,200 k-points) and 2.0 min (9,000 k-points) on 16 vCPUs (Intel Xeon).", "r²SCAN+rVV10 single point (4 atoms, 1,600 k-points): 25 s on 4 vCPUs (Intel Xeon).", "Together these used 51 vCPU-minutes."]}}